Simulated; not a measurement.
{"formula": "LaNi5", "space_group": "P6/mmm", "property": "the elastic constants, and the bulk, shear and Young's moduli", "method": {"name": "small strains, starting from the crystal as relaxed in vdW-DF2", "program": "VASP 6.6.1", "run_in": "vdW-DF2", "as_run": ["VASP strained the relaxed crystal, in vdW-DF2."], "in_general": "The cell is strained slightly along each independent direction, its atoms are relaxed, and the elastic constants are read from the stresses, in the ground state's own method and magnetic order. The moduli are Hill's means for a dense polycrystal at 0 K. They say how a perfect crystal gives at first, and nothing of when it yields or breaks. Our DFT code, VASP or ABINIT gives the forces and stresses, and our own scripts fit the constants to them. Outside our DFT code they also relax the atoms, and they correct VASP's stress for its cutoff."}, "notes": ["VASP strained the relaxed crystal, in vdW-DF2."], "structure": {"cell": {"a": 5.15, "c": 4.088}, "sites": [["La", "1a", 0, 0, 0], ["Ni", "2c", "1/3", "2/3", 0], ["Ni", "3g", 0.5, 0, 0.5]], "relaxed_in": "vdW-DF2", "starting_structure": "a measured one from the Crystallography Open Database"}, "values": {"bulk_modulus_in_GPa": 112, "shear_modulus_in_GPa": 44, "Young's_modulus_in_GPa": 116}, "notes_on_the_results": {"notes": ["Elastic constants in GPa (atoms relaxed under strains of about 2%, x along a and y in the plane of a and b): C₁₁ = 162, C₁₂ = 93.3, C₁₃ = 74.2, C₃₃ = 205, C₄₄ = 46.2.", "A polycrystal, by Hill's mean: bulk modulus 112 GPa, shear modulus 43.5 GPa, Young's modulus 116 GPa, Poisson's ratio 0.33."]}, "run_times": {"this_calculation": ["The learned potential PET-OMat, finite-difference Hessian to precondition DFT's relaxation, 5 runs (6 atoms): 1 to 13 s each on 4 vCPUs (AMD EPYC), summing to 29 s.", "VASP, vdW-DF2 relaxation in a fixed cell for the elastic constants, 5 runs (6 atoms, 2,873 k-points, spin-polarised): from 11 min (1 step) to 3.2 h (3 steps) on 16 vCPUs (AMD EPYC), summing to 6.7 h.", "Together these used 108 vCPU-hours."]}}